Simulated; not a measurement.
{"conductor": "NiSi (MnP type)", "space_group": "Pnma", "boundary": "(111) twin boundary", "disorientation_deg": 83, "guest": "B as an interstitial", "series": ["The resistance that guests add to the (111) twin boundary of NiSi (MnP type)", "The resistance that B adds to conductors' grain boundaries"], "method": "Landauer transmission at zero bias between two semi-infinite perfect crystals, from plane-wave PAW DFT in our DFT code, in r²SCAN, PBEsol and LAK (the meta-GGA of Lebeda, Aschebrock and Kümmel), all on one structure. The junction's potential comes from a slab of 161 atoms, with about 15 Å or more of each crystal, k-points that span 38 Å or more, a Gaussian smearing of 0.1 eV and no search for lower electronic states. Each crystal's potential comes from a bulk run of its own. The plane waves fade out smoothly around 480 eV in r²SCAN, 360 eV in PBEsol and 570 eV in LAK. The conductance per area, G, is averaged over the electrons' energies at 300 K, with the atoms at rest, and is summed over 686 inequivalent k-points in r²SCAN, which the program refined. With G₁ and G₂ the perfect crystals' ballistic conductances, the specific resistance is 1/G − (1/G₁ + 1/G₂)/2, a formula that takes the arriving electrons' directions to be randomised. 1 fΩ m² is 10⁻¹⁵ Ω m². Those sizes and methods are of the cell with 2.63 guests per nm². The clean boundary has the same cutoffs, in its own repeat.", "structure_found_by": "The clean boundary is flat, ordered and at 0 K. 1,863 trials on interatomic potentials, ranked by the learned potential PET-MAD, proposed its forms, at the crystal's own composition. r²SCAN relaxed the best in a periodic bicrystal, whose boundaries are about 13 Å apart, and this is the lowest that ended soundly, or the simplest that ties with it. It was then set between two perfect crystals at r²SCAN's lattice, which were held at the offset of that bicrystal's grains, and r²SCAN relaxed the 20 Å between them again, in a slab with about 7 Å or more of each. At 0.88 guests per nm², a learned potential proposed the guest's sites, r²SCAN relaxed 6 of them, and the lowest sound one was taken. Each denser cell starts from that site in a smaller repeat, with no new search, so it needn't be the lowest form at its coverage, and whether it would form wasn't calculated. Every cell was relaxed as a bicrystal with guests at one of its two boundaries, whose grains could part and slide, and then between perfect crystals as the clean one was. The guests are an ordered array, and not a random one. The dilute guest had no moment over 0.1 μB, so no cell has spin.", "tests": "On 15 ordered grain boundaries in 11 conductors, 25 Å of each crystal in the slab changed the resistance by at most 0.5%. Relaxing a region about 10 Å thicker around each of those boundaries changed its resistance by at most 2%. As a second code, SIESTA with TBtrans repeated 200 of our smaller ordered boundaries in PBEsol, on the same structures and by the same formula. Of those, 95 had a guest, and 183 were drawn at random. It gave no result on 2 more. Our DFT code's whole resistance differed from SIESTA's by a median 1.3%, and by at most 20%. In seven null tests, in which the guest was the host's own atom in a shaken supercell, the resistance came within 1.5% of the clean boundary's, and our margin for a real change is twice that. Without the refined run, what the guests add in the main method moved by a median 0.2% of the clean boundary's resistance, and by at most 3%, in 51 cells of 19 cases. A null test at copper's coherent twin was then 3.6% off, so without that run the margin is 7% at a boundary that reflects under a tenth.", "lab_check": "We found no usable measurement of what a known amount of an impurity adds to a boundary's resistance. On elemental metals' clean boundaries this method missed its lab check, as in earlier studies, since real polycrystals resisted up to several times as much.", "the_dilute_site": {"about": "In r²SCAN, PBEsol and RPBE, on r²SCAN's structures, scaled to each method's lattice, at a fixed length and at 0 K. A negative energy favours the boundary over the guest's lowest such site in the bulk. In 20 tests, twice the area moved such an energy by about 0.04 eV on average (3 to 6% of the mean size), and by 0.2 eV at most. The lab check above isn't of these energies.", "sort": "an added atom", "distance_from_the_boundary's_plane_A": 0.0, "segregation_energy_eV": {"r²SCAN": -1.77, "PBEsol": -1.73, "RPBE": -1.56}}, "by_coverage": [{"guests_per_nm2": 0.88, "guests'_spacing_along_their_rows_and_between_those_A": [10.1, 11.3], "doubts": ["Some of these results are doubtful; see the notes after them."], "results": {"r²SCAN": {"specific_resistance_fOhm_m2": 1.53, "conductance_per_fOhm_m2": 0.3161, "perfect_crystal's_ballistic_conductance_per_fOhm_m2": 0.612, "percent_of_channels_reflected": 48.4, "program's_estimate_of_the_k_sum's_error_in_the_conductance_percent": 0.7}, "PBEsol": {"specific_resistance_fOhm_m2": 1.47, "conductance_per_fOhm_m2": 0.3245, "perfect_crystal's_ballistic_conductance_per_fOhm_m2": 0.621, "percent_of_channels_reflected": 47.8, "program's_estimate_of_the_k_sum's_error_in_the_conductance_percent": 0.7}, "LAK": {"specific_resistance_fOhm_m2": 1.58, "conductance_per_fOhm_m2": 0.3097, "perfect_crystal's_ballistic_conductance_per_fOhm_m2": 0.607, "percent_of_channels_reflected": 49.0, "program's_estimate_of_the_k_sum's_error_in_the_conductance_percent": 0.6}}, "clean_boundary's_specific_resistance_fOhm_m2": {"r²SCAN": 1.55, "PBEsol": 1.47, "LAK": 1.63}, "added_resistance_fOhm_m2": {"r²SCAN": -0.02, "PBEsol": 0.0, "LAK": -0.04}, "added_as_percent_of_the_clean": {"r²SCAN": -1, "PBEsol": 0, "LAK": -3}, "agreement": "The change is within our margin of 3% in every method.", "in_r²SCAN": {"guest's_neighbours_within_1.25_times_its_shortest_bonds_A": {"Ni": [2.0, 2.0, 2.01, 2.01], "Si": [2.11, 2.11]}, "widening_over_the_clean_boundary_A": 0.05, "grains'_slide_from_the_start_A": 0.0, "largest_change_in_a_distance_under_3.5_A_from_the_start_A": 0.03, "guest's_Bader_charge_e": "left out, as the program doubted its basins"}, "notes_on_the_results": {"doubts": ["In r²SCAN and PBEsol and LAK this cell or the clean one lacks the second, refined self-consistent run, so their difference is less sure."]}}, {"guests_per_nm2": 2.63, "guests'_spacing_along_their_rows_and_between_those_A": [6.1, 6.2], "doubts": ["Some of these results are doubtful; see the notes after them."], "results": {"r²SCAN": {"specific_resistance_fOhm_m2": 1.62, "conductance_per_fOhm_m2": 0.3072, "perfect_crystal's_ballistic_conductance_per_fOhm_m2": 0.612, "percent_of_channels_reflected": 49.8, "program's_estimate_of_the_k_sum's_error_in_the_conductance_percent": 0.7}, "PBEsol": {"specific_resistance_fOhm_m2": 1.59, "conductance_per_fOhm_m2": 0.3129, "perfect_crystal's_ballistic_conductance_per_fOhm_m2": 0.621, "percent_of_channels_reflected": 49.6, "program's_estimate_of_the_k_sum's_error_in_the_conductance_percent": 0.7}, "LAK": {"specific_resistance_fOhm_m2": 1.66, "conductance_per_fOhm_m2": 0.3022, "perfect_crystal's_ballistic_conductance_per_fOhm_m2": 0.608, "percent_of_channels_reflected": 50.3, "program's_estimate_of_the_k_sum's_error_in_the_conductance_percent": 0.7}}, "clean_boundary's_specific_resistance_fOhm_m2": {"r²SCAN": 1.55, "PBEsol": 1.47, "LAK": 1.63}, "added_resistance_fOhm_m2": {"r²SCAN": 0.07, "PBEsol": 0.12, "LAK": 0.04}, "added_as_percent_of_the_clean": {"r²SCAN": 4, "PBEsol": 8, "LAK": 2}, "agreement": "The change is within our margin of 3% in some of the methods.", "in_r²SCAN": {"guest's_neighbours_within_1.25_times_its_shortest_bonds_A": {"Ni": [2.02, 2.02, 2.03, 2.03], "Si": [2.11, 2.11]}, "widening_over_the_clean_boundary_A": 0.12, "grains'_slide_from_the_start_A": 0.01, "largest_change_in_a_distance_under_3.5_A_from_the_start_A": 0.15, "guest's_Bader_charge_e": -0.74}, "notes_on_the_results": {"doubts": ["In r²SCAN and PBEsol and LAK this cell or the clean one lacks the second, refined self-consistent run, so their difference is less sure."]}}], "the_boundary": {"about": "In r²SCAN, for the clean boundary in the periodic bicrystal. A bond joins unlike atoms within 2.94 Å. An atom is disturbed if its neighbours lie, as a root mean square, over a tenth of the shortest bond from their places in either grain.", "lattice_constants_A": [5.111, 3.345, 5.569], "energy_J_m2": 0.748, "excess_volume_A3_per_A2": 0.21, "repeat's_area_A2": 38.1, "the_boundary's_plane_is": "a mirror", "disturbed_atoms_per_nm2": 36.8, "net_bonds_missing_per_nm2": 10.5, "shortest_distances_A": {"bicrystal": {"Ni–Ni": 2.59, "Ni–Si": 2.23, "Si–Si": 2.27}, "bulk": {"Ni–Ni": 2.64, "Ni–Si": 2.26, "Si–Si": 2.65}}}, "structure_at_2.63_guests_per_nm2": {"guest's_place_among_the_atoms_between_counted_from_0": 32, "repeat_in_the_plane_A": [[6.1081, 0.0, 0.0], [-1.8314, 6.2326, 0.0]], "lower_crystal": {"fills_the_heights_below_A": 2.604, "vectors_A": [[6.1081, 0.0, 0.0], [-1.8314, 6.2326, 0.0], [-1.8314, 1.2567, 2.5006]], "atoms_A": [["Ni", -0.723, -0.011, 2.47], ["Ni", 0.434, 3.714, 3.682], ["Ni", 2.573, 3.734, 5.238], ["Ni", 1.416, 0.009, 4.026], ["Si", 0.009, 3.217, 1.384], ["Si", -0.297, 1.536, 4.24], ["Si", 1.841, 0.506, 6.324], ["Si", 2.148, 2.187, 3.467]]}, "atoms_between_A": [["Ni", 4.406, 2.474, 2.735], ["Si", 2.149, 2.18, 3.467], ["Ni", 0.437, 3.707, 3.687], ["Si", 1.842, 5.476, 3.821], ["Si", 4.287, 4.469, 3.878], ["Ni", 1.418, 0.004, 4.028], ["Si", -0.297, 1.531, 4.241], ["Ni", 3.556, 1.237, 4.969], ["Ni", 2.576, 3.727, 5.237], ["Si", 0.32, 3.432, 5.971], ["Ni", -1.392, 4.96, 6.174], ["Si", 1.843, 0.499, 6.323], ["Si", 2.462, 5.721, 6.394], ["Ni", 5.692, 1.255, 6.528], ["Si", 3.979, 2.782, 6.741], ["Ni", 1.724, 2.495, 7.478], ["Ni", 0.744, 4.979, 7.735], ["Si", 4.586, 4.672, 8.461], ["Ni", 2.868, 6.218, 8.709], ["Si", 0.005, 1.744, 8.825], ["Si", 2.461, 0.75, 8.872], ["Ni", 3.869, 2.522, 9.026], ["Si", 2.152, 4.05, 9.24], ["Ni", -0.141, 3.699, 10.0], ["Ni", -1.111, 6.212, 10.189], ["Si", 2.78, 5.901, 11.057], ["Ni", 2.864, 1.215, 11.14], ["Si", 0.55, 1.904, 11.419], ["Si", 4.279, 3.043, 11.42], ["Ni", 2.042, 3.72, 11.468], ["Si", 0.303, 5.259, 11.628], ["Ni", 4.926, 1.245, 12.771], ["B", 2.152, 2.168, 12.771], ["Ni", 4.097, 4.943, 12.771], ["Si", 0.303, 5.258, 13.913], ["Ni", 2.041, 3.72, 14.074], ["Si", 4.278, 3.042, 14.122], ["Si", 0.55, 1.903, 14.122], ["Ni", 2.863, 1.215, 14.401], ["Si", 2.779, 5.901, 14.484], ["Ni", -1.112, 6.211, 15.352], ["Ni", -0.142, 3.699, 15.541], ["Si", 2.151, 4.049, 16.301], ["Ni", 3.869, 2.521, 16.515], ["Si", 2.461, 0.748, 16.669], ["Si", 0.004, 1.743, 16.717], ["Ni", 2.868, 6.216, 16.832], ["Si", 4.585, 4.671, 17.08], ["Ni", 0.743, 4.978, 17.806], ["Ni", 1.723, 2.493, 18.063], ["Si", 3.979, 2.78, 18.8], ["Ni", 5.692, 1.254, 19.013], ["Si", 2.462, 5.719, 19.147], ["Si", 1.842, 0.497, 19.218], ["Ni", -1.392, 4.958, 19.367], ["Si", 0.32, 3.431, 19.57], ["Ni", 2.575, 3.726, 20.304], ["Ni", 3.555, 1.235, 20.572], ["Si", -0.298, 1.529, 21.301], ["Ni", 1.417, 0.002, 21.513], ["Si", 4.287, 4.467, 21.663], ["Si", 1.841, 5.474, 21.72], ["Ni", 0.436, 3.705, 21.854], ["Si", 2.149, 2.178, 22.074], ["Ni", 4.405, 2.472, 22.806]], "upper_crystal": {"fills_the_heights_above_A": 22.938, "vectors_A": [[-6.1081, 0.0, 0.0], [1.8314, -6.2326, 0.0], [1.8314, -1.2567, 2.5006]], "atoms_A": [["Ni", 5.017, 6.245, 15.302], ["Ni", 3.86, 2.52, 16.514], ["Ni", 1.722, 2.5, 18.07], ["Ni", 2.879, 6.225, 16.858], ["Si", 4.285, 3.017, 14.216], ["Si", 4.592, 4.698, 17.072], ["Si", 2.454, 5.728, 19.156], ["Si", 2.147, 4.047, 16.299]]}}, "run_times": ["r²SCAN relaxation between two leads, in our DFT code (110 atoms): 18 s on one H200.", "r²SCAN relaxation of a bicrystal and its third vector, in our DFT code, 4 runs (80 to 241 atoms): 52 to 126 s each on 32 vCPUs (AMD EPYC, AMD EPYC 9755, Intel Xeon).", "r²SCAN relaxation between two leads, in our DFT code, 2 runs (111 to 331 atoms): 138 to 376 s each on 32 vCPUs (AMD EPYC, AMD EPYC 9755).", "r²SCAN transmission in our DFT code (481 atoms): 697 s on one H100.", "PBEsol transmission in our DFT code (481 atoms): 476 s on one H100.", "LAK transmission in our DFT code (481 atoms): 1,847 s on one H100.", "r²SCAN transmission in our DFT code, 2 runs (160 to 161 atoms): 1,798 to 1,984 s each on 32 vCPUs (AMD EPYC 9755, Intel Xeon).", "PBEsol transmission in our DFT code, 2 runs (160 to 161 atoms): 1,133 to 1,359 s each on 32 vCPUs (AMD EPYC, Intel Xeon).", "LAK transmission in our DFT code, 2 runs (160 to 161 atoms): 3,006 to 5,245 s each on 32 vCPUs (AMD EPYC 9755)."]}